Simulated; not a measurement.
{"formula": "Fe", "space_group": "R-3m", "property": "optical response and colour of a metal", "method": {"name": "r²SCAN", "program": "dft", "known_error": "In our tests on 21 metals, its reflectance near 633 nm missed the measured one by 4 percentage points in the median, but by 19 to 28 in copper, TiN and AuAl₂, and in an earlier test by 38 in VN."}, "notes": ["The spectrum is that of independent particles, without local fields or spin–orbit coupling. The free electrons' damping isn't calculated, but taken as 0.1 eV. The transitions between bands are smeared by 0.1 eV, and their lifetimes, which would smooth peaks and dips, are left out.", "A reflectance is a flat surface's at normal incidence, and the colour is that of its mirror reflection in daylight. They and ε are means over polarisations. The film is free-standing and has that mean ε, and the sunlight is AM1.5G. The sphere is far smaller than the wavelength, and a value for a range is a mean over photon energy.", "These are the figures of the magnetic order that is given, and can change much with that order. The plasma energy and colour can be far off if the moments are false.", "The lowest plasmon is taken as the first energy at which ε₁ rises through zero with an ε₂ under 2, or under 5 if that zero is sharp.", "The remaining notes are on the crystal's structure and ground state.", "r²SCAN can give a metal moments that are too large, or that the real one lacks, and can choose the wrong order."], "caution": "The crystal's structure or ground state is in some doubt; see the notes after the results.", "structure": {"cell": {"a": 2.544, "c": 19.52}, "sites": [["Fe", "3a", 0, 0, 0], ["Fe", "6c", 0, 0, 0.2222]], "relaxed_in": "r²SCAN", "starting_structure": "a calculated one from the Alexandria database"}, "values": {"unscreened_plasma_energy_of_free_electrons_eV": 6.56, "least_unscreened_plasma_energy_over_polarisations_eV": 6.33, "polarisation_of_plasmon_and_onset": "none, as they are those of the mean ε", "lowest_plasmon_eV": null, "interband_onset_eV": null, "reflectance_percent": {"450 nm": 55, "550 nm": 56, "633 nm": 58, "650 nm": 58}, "permittivity_at_633_nm": {"ε1": -3.7, "ε2": 21}, "interband_ε2": {"0.5 eV": 50, "0.75 eV": 33, "1 eV": 19, "1.25 eV": 15, "1.5 eV": 17, "2 eV": 20, "3 eV": 16, "5 eV": 5.7}, "plasmonic_quality_−ε1/ε2_at_633_nm": 0.18, "colour_CIELAB": {"L*": 80, "a*": 1, "b*": 1, "C*": 2}, "sunlight_absorbed_by_an_opaque_piece_percent": 35, "daylight_through_a_10_nm_film_percent": 23, "width_of_hyperbolic_range_eV": 0.0, "absorption_of_a_small_sphere_in_water_um2_per_um3": {"400 to 700 nm": 15, "700 to 1350 nm": 5.9}, "mean_interband_ε2_from_800_to_2500_nm": 25}, "measured": ["Measured on Fe (Im-3m): plasma energy 4.09 eV (by Drude fit to optical constants).", "Measured on Fe (Im-3m): plasma energy 4.1 eV."], "ground_state": {"method": "r²SCAN", "program": "dft", "energy_above_hull_meV_per_atom": 145, "magnetic_order": "ferromagnetic"}, "notes_on_the_results": {"notes": ["The free electrons' plasma energy is 6.56 eV (6.7 across c and 6.3 along c). The mean ε₁ first rises through zero at 6.86 eV, but with an ε₂ of 2.8 that is too damped to count as a plasmon. With such a loss a zero counts only if its width is under a fifth of its energy, and this one's width is 2.01 eV. The mean ε has no plasmon up to 24 eV.", "Up to 8 eV, the mean ε₂ of the transitions between bands has local peaks of 21 at 1.8 eV and 5.8 at 7.6 eV. It is already over 1 at 0.3 eV, the lowest energy that is looked at, so no onset is given.", "At 633 nm, depending on the polarisation, it reflects 59% across c and 55% along c, a contrast of 4 points.", "The absorption of a small sphere of it in water has no strong, clear peak between 0.5 and 5 eV, but rises to 90 μm² per μm³ by 5 eV. The sphere's plasmon needs ε₁ near −3.5 and a small ε₂.", "From 6.80 eV to 6.89 eV, ε₁ is negative for one polarisation and positive for another, and that is the widest of several such stretches. But to count as hyperbolic it has to be larger in size than ε₂ in both, and no such range is 0.05 eV wide. Within that stretch it comes nearest at 6.84 eV, where ε is −0.14 + 2.8i across c and 0.13 + 2.6i along c.", "The remaining notes are on the crystal's structure and ground state.", "Another structure of this formula, a measured one (COD 9006587) in space group Im-3m, lies 145 meV per atom below the crystal."]}, "run_times": {"this_property": ["r²SCAN single point with independent-particle optics (3 atoms, 6,272 k-points, 58 bands, k·p interpolation between the k-points, spin-polarised): 2.9 min on 4 vCPUs (AMD EPYC)."]}}